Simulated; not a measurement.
{"formula": "YMo6Se4S4", "space_group": "P1", "property": "electric field gradients and quadrupole couplings", "method": {"name": "r²SCAN", "program": "dft", "known_error": "In our tests on 74 crystals, 83 quadrupole couplings of various elements lay typically 10% from the measured ones, and within 25% four times in five, though small ones can be far off."}, "notes": ["The gradients are for atoms at rest. Vzz is the tensor's principal value of largest size. A coupling is the size of eQVzz/h, for the isotope's tabulated quadrupole moment Q (Stone, IAEA, INDC(NDS)-0833, 2021). A site's number counts its element's sites in the structure's order."], "caution": "Some of these results are doubtful; see the notes after them.", "structure": {"cell": {"a": 6.652, "b": 6.641, "c": 6.747, "alpha": 94.24, "beta": 90.98, "gamma": 88.46}, "sites": [["Y", "1a", 0, 0, 0], ["Mo", "1a", 0.2031, 0.6204, 0.3751], ["Mo", "1a", 0.3878, 0.4916, 0.6923], ["Mo", "1a", 0.4123, 0.2714, 0.3449], ["Mo", "1a", 0.5227, 0.8067, 0.5198], ["Mo", "1a", 0.5457, 0.5866, 0.1693], ["Mo", "1a", 0.7389, 0.4555, 0.4856], ["Se", "1a", 0.2105, 0.4021, 0.0403], ["Se", "1a", 0.6092, 0.1714, 0.6764], ["Se", "1a", 0.724, 0.6739, 0.8187], ["Se", "1a", 0.8433, 0.7896, 0.3175], ["S", "1a", 0.1035, 0.3168, 0.5373], ["S", "1a", 0.2087, 0.8172, 0.6944], ["S", "1a", 0.3449, 0.9029, 0.2042], ["S", "1a", 0.7255, 0.2656, 0.1667]], "relaxed_in": "r²SCAN", "starting_structure": "a guess, made by putting other elements into another crystal's structure, and relaxing or resizing it with learned potentials"}, "values": {"sites": {"Y": {"Vzz_1e21_V_per_m2": -9.29, "asymmetry": 0.32}, "Mo1": {"Vzz_1e21_V_per_m2": -2.12, "asymmetry": 0.57, "isotope": "95Mo", "quadrupole_coupling_size_MHz": 1.13, "highest_NQR_line_MHz": 0.32}, "Mo2": {"Vzz_1e21_V_per_m2": -3.35, "asymmetry": 0.92, "isotope": "95Mo", "quadrupole_coupling_size_MHz": 1.78, "highest_NQR_line_MHz": 0.477}, "Mo3": {"Vzz_1e21_V_per_m2": 5.85, "asymmetry": 0.72, "isotope": "95Mo", "quadrupole_coupling_size_MHz": 3.11, "highest_NQR_line_MHz": 0.863}, "Mo4": {"Vzz_1e21_V_per_m2": 5.16, "asymmetry": 0.3, "isotope": "95Mo", "quadrupole_coupling_size_MHz": 2.75, "highest_NQR_line_MHz": 0.81}, "Mo5": {"Vzz_1e21_V_per_m2": 4.3, "asymmetry": 0.95, "isotope": "95Mo", "quadrupole_coupling_size_MHz": 2.29, "highest_NQR_line_MHz": 0.609}, "Mo6": {"Vzz_1e21_V_per_m2": 4.76, "asymmetry": 0.66, "isotope": "95Mo", "quadrupole_coupling_size_MHz": 2.53, "highest_NQR_line_MHz": 0.709}, "Se1": {"Vzz_1e21_V_per_m2": -8.75, "asymmetry": 0.27}, "Se2": {"Vzz_1e21_V_per_m2": -9.1, "asymmetry": 0.41}, "Se3": {"Vzz_1e21_V_per_m2": -9.81, "asymmetry": 0.34}, "Se4": {"Vzz_1e21_V_per_m2": -8.04, "asymmetry": 0.48}, "S1": {"Vzz_1e21_V_per_m2": 2.82, "asymmetry": 0.93, "Vzz_axis": "towards a neighbouring Mo", "isotope": "33S", "quadrupole_coupling_size_MHz": 4.73, "highest_NQR_line_MHz": 2.69}, "S2": {"Vzz_1e21_V_per_m2": 1.85, "asymmetry": 0.18, "Vzz_axis": "at 39° to its shortest bond (to Mo)", "isotope": "33S", "quadrupole_coupling_size_MHz": 3.11, "highest_NQR_line_MHz": 1.56}, "S3": {"Vzz_1e21_V_per_m2": -3.29, "asymmetry": 0.66, "Vzz_axis": "at 57° to its shortest bond (to Mo)", "isotope": "33S", "quadrupole_coupling_size_MHz": 5.52, "highest_NQR_line_MHz": 2.95}, "S4": {"Vzz_1e21_V_per_m2": 1.23, "asymmetry": 0.14, "Vzz_axis": "at 33° to its shortest bond (to Mo)", "isotope": "33S", "quadrupole_coupling_size_MHz": 2.07, "highest_NQR_line_MHz": 1.04}}}, "ground_state": {"method": "r²SCAN", "program": "dft", "energy_above_hull_meV_per_atom": 0, "magnetic_order": "none"}, "notes_on_the_results": {"notes": ["By Löwdin's projections, S1's p orbital along the axis of Vzz holds 1.46 electrons, and the two across it 1.54 each on average; S2's p orbital along the axis of Vzz holds 1.49 electrons, and the two across it 1.55 each on average; S3's p orbital along the axis of Vzz holds 1.58 electrons, and the two across it 1.51 each on average. These counts move charge from anions to cations, so they compare only between sites with like neighbours, and to about 0.03 electron. In our tests an imbalance of under 0.2 electron followed the gradient poorly.", "At Y, Mo1, Mo2, Mo3, Mo4, Mo5, Mo6, Se1, Se2, Se3 and Se4, a coarser mesh of k-points may change the gradient by up to a quarter, or by 0.04 × 10²¹ V/m² where it is small.", "Where the asymmetry is near 1, Vzz's sign and axis say little.", "The remaining notes are on the crystal's structure and ground state.", "The crystal's relaxation moved far from the starting structure.", "The ground state's Fermi level lies about 0.2 eV below a gap of about 1.1 eV, with 1 hole between them for every 15 atoms."]}, "run_times": {"this_property": ["r²SCAN single point with electric field gradients, 2 runs (15 atoms): 25 s (320 k-points) and 2.0 min (660 k-points) on 16 vCPUs.", "r²SCAN single point (15 atoms, 320 k-points): 45 s on 16 vCPUs (AMD EPYC).", "Together these used 51 vCPU-minutes."]}}